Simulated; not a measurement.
{"material": "amorphous SiO₂/largely crystalline HfO₂ with an oxide layer of Ho", "family": "dipole layers between amorphous silica and largely crystalline hafnia", "design": {"dopant": "Ho", "codopant": null, "share": 50}, "added_cations_1e14_per_cm2": {"Ho": 7.26}, "method": "Learned potentials made this structure. NEP89 quenched the two films, and PET-MAD relaxed them, and then, with every mass set to 25 u, melted the middle of the stack at 5000 K, held it at 3200 K for 4.5 ps, cooled it to 1400 K in 9 ps and then to 100 K, and relaxed it. r²SCAN in our DFT code at 500 eV (PAW, Γ point, dipole correction) then relaxed it for up to 12 steps, towards 0.12 eV/Å. Atoms tagged 0 stayed where the potentials put them, and those tagged 2 moved as one body. The undoped stacks' and crystalline oxides' values were calculated beforehand in our DFT code, with the same PAW files. A threshold shift is the vacuum step of a blank, which is the same stack with a layer of HfO₂, less this stack's. The learned potential is poor for open 4f shells, so it melted Y in place of Ho, and only the DFT relaxation tells the two apart. There Ho is trivalent, with its 4f electrons held in the core, so their levels are left out of the gap.", "check_against_measurements": "This method missed its check: for six elements, differences between mean shifts were 0.32 V off, where 0.25 was allowed and predicting no change gives 0.44. That supports a large change's direction, and not its size. The other quantities are unchecked. No measured shift was compared for Ho.", "limits": "There is no silicon channel, gate metal or fixed charge, and the layer was put at the interface by hand. The potentials have no explicit long-range electrostatics. PET-MAD's energies favour large dipoles more than r²SCAN's do, so it probably exaggerates differences between layers. The slab's free faces can set its gap. The melt's height is fixed by an assumed volume for each oxide, which the added thickness mostly repeats.", "note": "This is one small glass. Its step scatters from glass to glass by 0.6 to 1.2 V, depending on the layer, so only the mean of many is a prediction. A state's shares are as our DFT code divides it among the atoms, and another division would give other shares.", "caution": "Some of these results are doubtful; see the notes after them.", "zero_of_the_shifts": "The blank only adds HfO₂ to HfO₂, which should shift nothing, yet its vacuum step lies 0.26 ± 0.05 V from that of the stack with no layer, for an unknown cause. So the zero of these shifts is unsure by about that much, and those from the blank were mostly more negative than the measured ones.", "threshold_shift_of_all_cells_V": {"mean": -0.288, "standard_error": 0.065, "cells": 128, "mean_from_the_stack_with_no_layer": -0.023}, "r2SCAN": {"vacuum_step_hafnia_less_silica_eV": -2.909, "slab_gap_eV": 3.342, "highest_filled_state_shares": {"O": 0.95, "Si": 0.03, "Hf": 0.0, "Ho": 0.02}, "lowest_empty_state_shares": {"O": 0.39, "Si": 0.0, "Hf": 0.61, "Ho": 0.0}, "threshold_shift_V": 1.416, "largest_force_left_eV_per_angstrom": 0.082, "dopants": {"Ho": {"effective_coordination_number": 4.98, "oxygen_bond_angstrom": 2.224, "share_of_its_oxygens_on_Si": 0.64, "share_of_its_oxygens_on_Hf": 0.52}}, "Si_O_Si_bridges": 37, "oxygens_on_one_Si": 22, "O_O_bonds": 0}, "HSE06_on_that_structure": {"vacuum_step_hafnia_less_silica_eV": -3.135, "slab_gap_eV": 4.333}, "structure_from_the_learned_potentials": {"cell_angstrom": [10.5, 10.5, 29.0], "elements": "O Si Si O O Si Si O O Si O O Si O O O O O Si O O O O O O O O O Si O O Si O O O Si Si O O O Si O O O Si O O Si O O Si Si Si O Si O O O O Si O O Si Si Si O Si Si O O O O Hf Hf O Hf Hf O O O Hf Hf O O O O O O O O O O Hf O O O Hf Hf Hf O O O O O O Hf O Hf O O O O O O O O O Hf Hf Hf O O O Hf O O O Hf O O Hf Hf Hf O O Hf O O Hf O O Hf O Hf Ho O O O Ho O Ho Ho Ho O O Ho O O O O Ho O Ho O", "tags": "10001011111010010011000010101010111011110000100001011100011010100010011012111211221212221212222112122111222112121122222121111112121121222211112211111111111111111111", "positions_angstrom": [[7.369, 5.664, 13.699], [2.773, 7.508, 6.016], [5.548, 6.995, 6.82], [3.584, 1.217, 7.761], [5.763, 1.486, 13.99], [3.217, 6.475, 8.527], [1.715, 7.237, 10.847], [2.845, 1.419, 10.293], [4.704, 10.231, 9.473], [5.0, 0.346, 13.148], [8.24, 2.409, 9.242], [2.497, 7.604, 7.616], [10.181, 2.302, 12.746], [8.548, 8.969, 5.858], [0.393, 4.509, 6.595], [10.242, 10.446, 9.965], [6.854, 7.806, 7.332], [10.115, 5.268, 8.958], [4.1, 1.212, 9.282], [9.884, 4.288, 19.906], [9.142, 8.653, 8.429], [6.147, 5.694, 6.059], [2.276, 0.732, 5.629], [8.913, 0.657, 7.395], [3.027, 3.415, 12.11], [10.33, 0.14, 5.251], [0.144, 9.749, 13.435], [8.212, 4.478, 7.302], [2.622, 1.878, 11.818], [4.796, 1.503, 5.479], [1.774, 5.614, 11.256], [2.027, 4.667, 6.549], [3.106, 7.187, 9.991], [1.941, 8.726, 14.984], [5.198, 2.32, 9.789], [0.05, 9.358, 8.849], [5.419, 3.922, 9.533], [4.323, 5.774, 12.336], [5.847, 0.011, 11.808], [2.807, 6.0, 16.176], [6.69, 4.342, 6.759], [7.545, 0.778, 5.135], [4.416, 7.71, 5.864], [2.776, 3.269, 6.139], [5.998, 9.789, 10.324], [5.593, 3.934, 7.902], [2.401, 5.958, 5.581], [9.656, 5.201, 7.41], [9.346, 6.672, 6.799], [4.894, 9.512, 14.092], [8.824, 0.057, 5.863], [3.268, 4.919, 11.487], [0.932, 8.348, 13.714], [1.085, 1.621, 12.212], [1.202, 10.078, 5.956], [2.55, 5.073, 8.037], [4.798, 6.534, 8.181], [0.683, 8.076, 9.877], [4.036, 4.626, 10.036], [6.364, 1.635, 5.892], [6.636, 4.69, 10.344], [6.475, 1.238, 7.474], [7.541, 4.755, 15.073], [3.366, 1.736, 6.246], [7.773, 1.135, 8.458], [0.888, 9.844, 7.547], [2.915, 4.601, 16.988], [8.456, 7.984, 7.124], [6.737, 3.186, 5.647], [1.692, 7.949, 12.325], [7.347, 10.487, 9.646], [1.851, 8.677, 5.363], [2.636, 0.628, 18.48], [4.564, 2.188, 23.439], [3.356, 3.338, 16.13], [8.055, 8.443, 19.784], [2.568, 7.84, 16.733], [2.813, 1.039, 23.863], [2.74, 9.878, 20.243], [6.08, 4.807, 15.851], [2.811, 10.105, 22.336], [6.316, 10.104, 22.334], [8.397, 1.783, 18.853], [4.564, 3.44, 21.857], [1.102, 9.721, 18.174], [6.316, 8.731, 23.804], [9.814, 8.73, 23.816], [8.075, 8.692, 21.853], [4.627, 10.43, 18.568], [2.811, 6.292, 23.865], [7.854, 5.03, 18.221], [4.564, 0.716, 22.048], [9.811, 4.85, 22.34], [8.063, 5.968, 22.045], [6.315, 1.039, 23.862], [8.148, 7.845, 12.415], [6.01, 9.283, 15.688], [4.563, 7.438, 23.436], [4.515, 3.79, 19.734], [1.055, 8.692, 21.853], [8.066, 3.442, 21.856], [9.84, 9.758, 20.144], [2.98, 7.72, 18.97], [6.263, 4.702, 20.293], [1.063, 0.719, 22.047], [2.81, 4.851, 22.343], [4.562, 5.966, 22.05], [1.268, 3.465, 19.684], [1.467, 4.393, 17.833], [6.315, 3.48, 23.81], [6.446, 9.979, 20.259], [8.066, 0.719, 22.044], [4.606, 8.199, 16.878], [8.796, 5.575, 15.757], [1.062, 3.441, 21.86], [2.809, 8.731, 23.804], [6.313, 6.29, 23.863], [8.066, 2.186, 23.438], [6.313, 4.852, 22.339], [6.572, 0.685, 18.574], [4.564, 8.691, 21.853], [6.154, 8.232, 10.526], [3.136, 2.368, 19.386], [7.88, 3.658, 19.581], [9.826, 3.666, 12.035], [6.974, 7.529, 15.942], [9.618, 7.227, 19.5], [8.065, 7.438, 23.435], [7.771, 9.475, 14.626], [9.809, 3.478, 23.814], [8.399, 7.436, 14.331], [0.977, 8.309, 19.564], [1.06, 7.439, 23.437], [5.992, 2.602, 18.851], [9.81, 6.286, 23.865], [9.814, 10.1, 22.338], [9.813, 1.035, 23.865], [1.061, 5.967, 22.049], [4.539, 8.757, 19.694], [6.239, 7.573, 19.319], [0.86, 7.284, 17.694], [9.827, 0.386, 18.26], [2.813, 3.481, 23.815], [1.062, 2.185, 23.442], [9.087, 9.804, 11.623], [9.98, 0.516, 16.316], [4.205, 4.877, 18.045], [7.665, 3.141, 15.068], [1.333, 0.603, 14.937], [0.763, 1.69, 18.903], [8.414, 1.118, 14.776], [6.261, 6.492, 11.76], [5.971, 6.289, 17.434], [3.446, 0.882, 12.864], [10.411, 2.226, 14.361], [9.922, 5.681, 17.694], [2.76, 4.731, 20.299], [2.779, 0.562, 16.554], [6.392, 0.673, 16.547], [8.055, 9.692, 18.188], [8.86, 4.11, 10.219], [8.915, 1.237, 12.574], [5.391, 2.683, 15.719], [10.376, 7.276, 14.287]]}, "structure_after_r2SCAN": {"cell_angstrom": [10.5, 10.5, 29.0], "elements": "O Si Si O O Si Si O O Si O O Si O O O O O Si O O O O O O O O O Si O O Si O O O Si Si O O O Si O O O Si O O Si O O Si Si Si O Si O O O O Si O O Si Si Si O Si Si O O O O Hf Hf O Hf Hf O O O Hf Hf O O O O O O O O O O Hf O O O Hf Hf Hf O O O O O O Hf O Hf O O O O O O O O O Hf Hf Hf O O O Hf O O O Hf O O Hf Hf Hf O O Hf O O Hf O O Hf O Hf Ho O O O Ho O Ho Ho Ho O O Ho O O O O Ho O Ho O", "tags": "10001011111010010011000010101010111011110000100001011100011010100010011012111211221212221212222112122111222112121122222121111112121121222211112211111111111111111111", "positions_angstrom": [[7.25, 5.851, 13.453], [2.773, 7.508, 6.016], [5.548, 6.995, 6.82], [3.584, 1.217, 7.761], [5.763, 1.65, 13.703], [3.217, 6.475, 8.527], [1.717, 7.299, 10.794], [2.678, 1.621, 10.188], [4.564, 10.318, 9.587], [4.997, 0.431, 12.992], [8.23, 2.389, 9.277], [2.497, 7.604, 7.616], [10.129, 2.507, 12.631], [8.548, 8.969, 5.858], [0.393, 4.509, 6.595], [10.215, 10.464, 9.944], [6.854, 7.806, 7.332], [10.115, 5.268, 8.958], [4.001, 1.295, 9.295], [9.72, 4.571, 19.49], [9.142, 8.653, 8.429], [6.147, 5.694, 6.059], [2.276, 0.732, 5.629], [8.913, 0.657, 7.395], [3.011, 3.505, 12.104], [10.33, 0.14, 5.251], [-0.034, 9.866, 13.186], [8.212, 4.478, 7.302], [2.586, 1.996, 11.747], [4.796, 1.503, 5.479], [1.758, 5.693, 11.246], [2.027, 4.667, 6.549], [3.129, 7.221, 9.981], [1.785, 8.999, 14.779], [5.124, 2.368, 9.824], [0.05, 9.358, 8.849], [5.375, 3.955, 9.517], [4.295, 5.85, 12.342], [5.95, -0.064, 11.775], [2.678, 6.298, 15.771], [6.69, 4.342, 6.759], [7.545, 0.778, 5.135], [4.416, 7.71, 5.864], [2.776, 3.269, 6.139], [5.922, 9.788, 10.251], [5.593, 3.934, 7.902], [2.401, 5.958, 5.581], [9.656, 5.201, 7.41], [9.346, 6.672, 6.799], [4.806, 9.686, 14.042], [8.824, 0.057, 5.863], [3.245, 5.008, 11.482], [0.806, 8.516, 13.523], [1.095, 1.745, 12.339], [1.202, 10.078, 5.956], [2.55, 5.073, 8.037], [4.798, 6.534, 8.181], [0.709, 8.094, 9.798], [4.023, 4.709, 10.034], [6.364, 1.635, 5.892], [6.602, 4.72, 10.304], [6.475, 1.238, 7.474], [7.408, 4.956, 14.82], [3.366, 1.736, 6.246], [7.773, 1.135, 8.458], [0.888, 9.844, 7.547], [2.767, 4.883, 16.556], [8.456, 7.984, 7.124], [6.737, 3.186, 5.647], [1.681, 8.063, 12.24], [7.299, 10.475, 9.604], [1.851, 8.677, 5.363], [2.441, 0.92, 18.096], [4.384, 2.453, 23.01], [3.24, 3.634, 15.708], [7.867, 8.701, 19.372], [2.44, 8.076, 16.465], [2.633, 1.305, 23.434], [2.585, 10.15, 19.822], [5.953, 5.01, 15.602], [2.631, 10.37, 21.907], [6.136, 10.369, 21.905], [8.227, 2.056, 18.484], [4.383, 3.706, 21.428], [0.933, 9.976, 17.796], [6.136, 8.996, 23.375], [9.634, 8.995, 23.386], [7.894, 8.958, 21.424], [4.453, 10.776, 18.176], [2.631, 6.557, 23.436], [7.719, 5.324, 17.864], [4.384, 0.981, 21.62], [9.631, 5.115, 21.911], [7.883, 6.234, 21.616], [6.134, 1.304, 23.433], [8.056, 8.005, 12.206], [6.0, 9.478, 15.557], [4.383, 7.704, 23.007], [4.325, 4.065, 19.32], [0.875, 8.958, 21.424], [7.886, 3.708, 21.427], [9.644, 10.028, 19.745], [2.748, 7.925, 18.698], [6.076, 4.982, 19.864], [0.882, 0.985, 21.618], [2.63, 5.117, 21.914], [4.382, 6.231, 21.621], [1.099, 3.742, 19.253], [1.32, 4.66, 17.405], [6.135, 3.746, 23.382], [6.265, 10.248, 19.844], [7.886, 0.984, 21.615], [4.506, 8.458, 16.872], [8.689, 5.75, 15.459], [0.882, 3.706, 21.431], [2.629, 8.997, 23.375], [6.133, 6.556, 23.434], [7.886, 2.451, 23.009], [6.133, 5.118, 21.91], [6.398, 1.002, 18.208], [4.384, 8.956, 21.424], [6.013, 8.226, 10.331], [2.945, 2.65, 19.005], [7.71, 3.931, 19.18], [9.928, 3.862, 11.87], [6.85, 7.678, 15.736], [9.437, 7.501, 19.082], [7.885, 7.704, 23.006], [7.654, 9.658, 14.413], [9.629, 3.744, 23.385], [8.298, 7.62, 14.093], [0.798, 8.567, 19.188], [0.88, 7.705, 23.008], [5.816, 2.922, 18.406], [9.63, 6.552, 23.436], [9.634, 10.366, 21.909], [9.633, 1.3, 23.436], [0.881, 6.232, 21.62], [4.379, 9.011, 19.171], [6.094, 7.792, 19.034], [0.72, 7.52, 17.33], [9.647, 0.636, 17.896], [2.633, 3.746, 23.386], [0.882, 2.451, 23.013], [8.876, 9.995, 11.473], [9.77, 0.663, 15.975], [4.012, 5.168, 17.658], [7.496, 3.35, 14.778], [1.094, 0.79, 14.644], [0.571, 1.973, 18.486], [8.212, 1.342, 14.494], [6.16, 6.544, 11.576], [5.85, 6.458, 17.197], [3.477, 0.928, 12.617], [10.192, 2.47, 14.249], [9.8, 5.923, 17.333], [2.577, 5.012, 19.882], [2.588, 0.914, 16.189], [6.282, 0.968, 16.211], [7.831, 9.946, 17.773], [8.793, 4.163, 10.142], [8.858, 1.474, 12.366], [5.249, 2.915, 15.357], [10.276, 7.437, 14.128]]}, "notes_on_the_results": {"known_limit": "Where our DFT code holds a lanthanide's 4f shell in the core, it uses pslibrary's PAW files with an added f projector. That projector was set by agreement with VASP, so a repeat in VASP isn't wholly independent. "}, "run_times": ["melt and quench of 2 cells with the learned potential PET-MAD, 64 runs (164 atoms): 2,412 to 5,199 s each on 4 vCPUs (AMD EPYC, Intel Xeon).", "r²SCAN relaxation in our DFT code, 128 runs (164 atoms): 117 to 1,041 s each on 16 vCPUs (AMD EPYC, Intel Xeon).", "HSE06 single point in our DFT code, 4 runs (164 atoms): 493 to 879 s each on 16 vCPUs (AMD EPYC, Intel Xeon)."]}